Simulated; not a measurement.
{"formula": "WMoS4", "space_group": "Amm2", "property": "a calculation that gave no result", "of": {"calculation": "band gap's change with temperature"}, "method": {"name": "the non-adiabatic theory of Allen, Heine and Cardona, with r²SCAN's electrons and harmonic phonons from displaced atoms in a supercell", "program": "VASP 6.6.1, and our DFT code for the ground state and the response to a field"}, "notes": ["The remaining notes are on the crystal's structure and ground state.", "The gap in r²SCAN+rVV10 is typically 20 to 30% too narrow, by our tests."], "caution": "The crystal's structure or ground state is in some doubt; see the notes after the results.", "structure": {"cell": {"a": 3.179, "b": 12.642, "c": 5.488}, "sites": [["W", "2a", 0, 0, 0], ["Mo", "2b", 0.5, 0, 0.4978], ["S", "4d", 0, 0.1233, 0.3319], ["S", "4e", 0.5, 0.1231, 0.8329]], "relaxed_in": "r²SCAN+rVV10", "starting_structure": "a calculated one from the Open Quantum Materials Database"}, "ground_state": {"method": "r²SCAN+rVV10", "program": "our DFT code", "energy_above_hull_meV_per_atom": 3, "magnetic_order": "none"}, "notes_on_the_results": {"notes": ["In r²SCAN it has an imaginary phonon, of 2i meV, away from Γ, so there are no harmonic vibrations to average over. So soft a mode depends on the functional and the meshes, and needn't mean that the crystal distorts. That phonon's wave vector is (0, 1, 0), in the reciprocal axes of the cell that is given.", "The vibrations are calculated without rVV10, in the cell that was relaxed with it, so this may come from the calculation and not from the crystal.", "The remaining notes are on the crystal's structure and ground state.", "The crystal's relaxation moved far from the starting structure."]}, "run_times": {"this_calculation": ["Our DFT code, r²SCAN single point (6 atoms, 168 k-points): 6 s on 4 vCPUs (AMD EPYC).", "Our DFT code, r²SCAN DFPT permittivity and Born charges with their ground state (6 atoms, 168 k-points, further k-points of its own for the field's response): 8 s on 16 vCPUs (AMD EPYC).", "The learned potential PET-OMAD, relaxation, and quasi-harmonic phonons in supercells (6-atom unit cell): 65 s on 4 vCPUs (AMD EPYC)."]}}